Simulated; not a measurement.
{"formula": "Na2FeF6", "space_group": "I4/mmm", "property": "band gap and magnetic moments under pressure", "method": {"name": "r²SCAN+U (U = 2.5 eV on Fe), from cells of slightly less and more volume with the shape and atoms relaxed, at 0 K", "program": "dft", "known_error": "In our tests of r²SCAN on nine mostly stiff crystals without moments, the gap's dE/d ln V was on average 1.0 eV from the measured one and its dE/dP 7 meV per GPa, though a soft crystal's error per GPa can be many times that, and those tests say nothing of a magnet's slopes."}, "notes": ["The remaining notes are on the crystal's structure and ground state.", "In our tests on five chlorides and bromides, the gap in r²SCAN with a U was up to 1.5 eV too narrow. We have tested no fluoride, whose gap may be several eV too narrow.", "r²SCAN+U can choose the wrong magnetic order, or give one to a crystal that really has none."], "caution": "Some of these results are doubtful; see the notes after them.", "values": {"gap_slope_with_pressure_meV_per_GPa": -35.2, "gap_slope_with_log_volume_eV": 1.13, "least_direct_gap_slope_with_log_volume_eV": 1.1, "log_moment_slope_with_log_volume": 0.03, "hydrostatic_bulk_modulus_GPa": 32.3}, "structure": {"cell": {"a": 5.617, "c": 7.061}, "sites": [["Na", "4d", 0, 0.5, 0.25], ["Fe", "2a", 0, 0, 0], ["F", "4e", 0, 0, 0.2477], ["F", "8h", 0.2355, 0.2355, 0]], "relaxed_in": "r²SCAN+U (U = 2.5 eV on Fe)", "starting_structure": "a calculated one from the Open Quantum Materials Database"}, "ground_state": {"method": "r²SCAN+U", "program": "dft", "energy_above_hull_meV_per_atom": 81, "band_gap_eV": 0.29, "magnetic_order": "ferromagnetic", "kind_of_order_is_decided_in_this_method": false}, "notes_on_the_results": {"notes": ["With 1% less and more volume (steps of 0.01 in ln V), and the shape and atoms relaxed, in the same magnetic order, the pressure changes by +0.34 and −0.31 GPa, which is a bulk modulus of 32.3 GPa. Each 1% of volume changes a by 0.33% and c by 0.34%.", "The r²SCAN+U gap changes by −12 meV when squeezed and by +11 meV when stretched, so dE/d ln V is 1.13 eV and dE/dP is −35.2 meV per GPa.", "The least direct gap changes by −11 meV when squeezed and by +11 meV when stretched, so its dE/d ln V is 1.10 eV and its dE/dP is −34.0 meV per GPa.", "The integral of the spin density's size, which is 0.48 μB per atom, changes by −0.03% when squeezed and by +0.03% when stretched, so d ln m/d ln V is 0.03. The net moment doesn't change.", "A small strain leads to a lower energy, so the structure may be unstable, and these results are for it with its symmetry kept.", "The remaining notes are on the crystal's structure and ground state.", "Another structure of this formula, one built by analogy with a form of Li₂FeF₆, in space group C2, lies 79 meV per atom below the crystal.", "The magnetic order is undecided, since the lowest states are too close to rank with confidence.", "The gap depends on the order: in r²SCAN+U and on the same k-points, another state, with opposed spins and no net moment, has a gap that is 0.46 eV wider."]}, "run_times": {"this_property": ["r²SCAN+U relaxation in a fixed cell, 7 runs (9 atoms, 7×7×7 k-mesh, spin-polarised): from 5 s (1 step) to 15 s (3 steps) on 16 vCPUs, summing to 64 s.", "r²SCAN+U single point with band energies, 3 runs (9 atoms, 7×7×7 k-mesh, bands at 107 k-points, spin-polarised): 10 to 39 s each on 16 vCPUs (Intel Xeon), summing to 87 s.", "Together these used 40 vCPU-minutes."]}}